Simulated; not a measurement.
{"formula": "BaBiRuO6", "space_group": "P312", "property": "piezoelectric response", "method": {"name": "r²SCAN, from the Berry phases and stresses of strained cells, the Born charges and the vibrations at Γ, at 0 K, with those charges from Berry phases, and with the electronic permittivity in HSE06, in its magnetic order and averaged over that order's domains", "program": "dft", "known_error": "In our tests of r²SCAN on three crystals like wurtzite, d₃₃ was 2 to 20% from the measured one, and a soft crystal's coefficients, or those whose electrons' and atoms' parts largely cancel, can be much further off; none of those tests was on a magnet."}, "notes": ["Perturbation theory here doesn't take r²SCAN with spin, so the electronic permittivity, on which k² and g rest in part, is HSE06's. In our tests HSE06's electronic permittivity was 5% below the measured one in MnO, and 7 to 25% below PBEsol+U's in four oxides.", "The coefficients are the independent ones of one structural domain, in Voigt's notation, with x along a and y in the plane of a and b. e is for a held strain, and d for a free crystal. Both change sign in the inverted crystal.", "The values leave out spin–orbit coupling.", "The remaining notes are on the crystal's structure and ground state.", "The magnetic orders were compared without spin–orbit coupling, which is strong on Ru, and can change which is lowest.", "r²SCAN can choose the wrong magnetic order, or give one to a crystal that really has none."], "caution": "The crystal's structure or ground state is in some doubt; see the notes after the results.", "structure": {"cell": {"a": 5.432, "c": 5.736}, "sites": [["Ba", "1a", 0, 0, 0], ["Bi", "1d", "1/3", "2/3", 0.5], ["Ru", "1f", "2/3", "1/3", 0.5], ["O", "6l", 0.3918, 0.0242, 0.6959]], "relaxed_in": "r²SCAN", "starting_structure": "a calculated one from the Alexandria database"}, "values": {"largest_longitudinal_e_C_per_m2": 0.35, "largest_longitudinal_d_pC_per_N": 5.6, "largest_shear_d_pC_per_N": 12.0, "size_of_hydrostatic_d_pC_per_N": 0.0, "largest_longitudinal_g_mV_m_per_N": 34.4, "largest_thickness_coupling_k2_percent": 0.4, "largest_shear_thickness_coupling_k2_percent": 2.3, "largest_clamped_film_e31f_C_per_m2": 0.56, "largest_harvesting_figure_GPa": 1.9, "e_C_per_m2": {"e14": 0.04, "e22": 0.35}, "d_pC_per_N": {"d14": 6.0, "d22": 5.6}, "elastic_constants_GPa": {"C11": 175, "C12": 97.8, "C13": 51.4, "C33": 92.7, "C44": 32.2, "C15": -13.9}}, "ground_state": {"method": "r²SCAN", "program": "dft", "energy_above_hull_meV_per_atom": 12, "magnetic_order": "antiferromagnetic"}, "notes_on_the_results": {"notes": ["The longitudinal e is largest in size along the lattice's [1 −1 0], at +0.35 C/m². Of that, −0.12 comes from the electrons with the atoms held, and +0.47 from the atoms' shifts, to which the vibration at 232 cm⁻¹ (55% O, 33% Bi and 13% Ru, by kinetic energy) gives +0.54.", "A plate's most nearly longitudinal thickness vibration has a coupling k² of up to 0.4%, with the plate's normal along the lattice's [1 −1 0]. Along it, the static permittivity with the cell held is 18.0, and the stiffness against stretching is 175 GPa. A shear thickness vibration's k² is up to 2.3%, with the normal along (x, y, z) = (−0.94, 0.00, 0.34). Its motion is along (x, y, z) = (0.00, 1.00, 0.00), with an e of 0.32 C/m² in size and a stiffness at zero field of 29.1 GPa. The static permittivity along that normal is 17.0.", "In a film that its substrate holds in the plane, the transverse coefficient e₃₁,f, which is the charge on its faces for a stretch in the plane, is up to 0.56 C/m² in size, with the film's normal along the lattice's [1 −1 0]. With that normal, e₃₁,f is −0.56 C/m² for a stretch along (x, y, z) = (0.49, 0.86, −0.14), against −0.09 for one across that. Of the −0.56, +0.24 comes from the electrons with the atoms held, and −0.80 from the atoms' shifts, which follow the vibration at 232 cm⁻¹ (55% O, 33% Bi and 13% Ru, by kinetic energy). The harvesting figure e₃₁,f²/ε is up to 1.9 GPa, with the normal along the lattice's [1 −1 0], where the film's relative permittivity is 18.1.", "In size, the largest longitudinal d is 5.6 pC/N, along the lattice's [1 −1 0]. The largest voltage coefficient g of a plate with electrodes on its faces, which is d over the free crystal's permittivity, both along its normal, is 34.4 mV m/N, along the lattice's [1 −1 0]. The largest shear coefficient of any cut is 12.0 pC/N in size, with the field along (x, y, z) = (−0.97, 0.00, 0.24), and the shear in a plane that contains the field. The crystal isn't polar, so an equal pressure on all sides gives no polarisation.", "For comparison, the crystal was relaxed again and calculated wholly in PBEsol, with a U of 3.5 eV on Ru. Its volume there is 1.4% smaller. Its gap on the k-mesh is then 1.00 eV. That gives a largest longitudinal e of 0.35 C/m² and d of 6.0 pC/N. That relaxation, and any run in PBEsol with phonons or Berry phases, count in this record's times, but not in its values.", "The remaining notes are on the crystal's structure and ground state.", "A non-collinear magnetic order, of which none was calculated, is likely to be lower.", "In its magnetic order, a distortion shifts atoms by up to 0.01 Å, which is averaged out in the structure that is given.", "Without a U, the gap in r²SCAN of a compound with moments on an open d shell can be several times too narrow."]}, "run_times": {"this_property": ["r²SCAN finite-difference Γ-point phonons with their ground state (36 atoms, 45 k-points, spin-polarised): 59 min on 16 vCPUs (Intel Xeon).", "r²SCAN single point with Berry-phase polarisation, 64 runs (36 atoms, spin-polarised): from 66 s to 7.9 min (both of those: 100 k-points) on 16 vCPUs (Intel Xeon), summing to 3.6 h.", "HSE06 single point (36 atoms, 16 k-points, spin-polarised): 1.8 min on 16 vCPUs (Intel Xeon).", "HSE06 DFPT permittivity and Born charges with their ground state (36 atoms, 16 k-points, further k-points of its own for the field's response, spin-polarised): 28 min on 32 vCPUs (Intel Xeon).", "PBEsol+U single point (36 atoms, 18 k-points, spin-polarised): 47 s on 4 vCPUs (AMD EPYC).", "PBEsol+U single point (36 atoms, 75 k-points, spin-polarised): 36 s on 16 vCPUs (AMD EPYC).", "PBEsol+U relaxation (36 atoms, 18 k-points, spin-polarised, 5 steps): 22 s on 16 vCPUs (AMD EPYC).", "PBEsol+U single point with band energies, 2 runs (36 atoms, 75 k-points, spin-polarised): 97 s (bands at 47 k-points) and 2.2 min (bands at 107 k-points) on 16 vCPUs (AMD EPYC).", "PBEsol+U DFPT Γ-point phonons, permittivity and Born charges with their ground state (36 atoms, 45 k-points, further k-points of its own for the field's response, spin-polarised): 45 min on 16 vCPUs (Intel Xeon).", "PBEsol+U single point with Berry-phase polarisation, 9 runs (36 atoms, 75 k-points, spin-polarised): 54 s to 2.2 min each on 16 vCPUs (Intel Xeon), summing to 14 min.", "Together these used 106 vCPU-hours."]}}